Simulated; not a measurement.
{"formula": "CsPt2Se3", "space_group": "R-3m", "property": "infrared spectrum", "method": {"name": "r²SCAN+rVV10, from the harmonic vibrations at Γ and the Born charges, with the response to a field in r²SCAN", "program": "dft", "known_error": "In our tests of r²SCAN on 200 measured infrared and Raman lines of 41 crystals, half of the frequencies were within 1.6% and nine in ten within 7%, soft ones worst, but no intensity was compared with a measurement."}, "notes": ["By symmetry, the optical modes are 3A1g + 4Eg, seen in Raman spectra alone; 5A2u + 7Eu, seen in infrared spectra alone; and 2A1u + A2g, seen in neither.", "Only a few kinds of bond are examined in naming a mode's motion, so it may also stretch others.", "The lines are at their harmonic, transverse frequencies. Stability away from Γ wasn't calculated. Intensities are areas, averaged over directions and for a mole of the formula as it's written. A relative one has the largest as 100, and is null where symmetry forbids the line. Brackets give the direction of the field that is absorbed. Only the main shares of the kinetic energy are given.", "The values leave out spin–orbit coupling.", "The remaining notes are on the crystal's structure and ground state.", "The gap in r²SCAN+rVV10 is typically 20 to 30% too narrow, by our tests.", "With spin–orbit coupling a gap in r²SCAN+rVV10 is usually too narrow, so it needn't be nearer the real one than the gap without."], "caution": "Some of these results are doubtful; see the notes after them.", "values": {"infrared_active_lines": 12, "strongest_line_cm-1": 228, "its_intensity_km_per_mol": 71.4, "total_intensity_km_per_mol": 203, "highest_polar_longitudinal_frequency_cm-1": 232, "lines": [{"frequency_cm-1": 40, "symmetry": "Eu (⊥ c)", "relative_intensity": 18, "raman_active": false, "kinetic_energy": "Cs 70%, Pt 19%"}, {"frequency_cm-1": 51, "symmetry": "Eg", "relative_intensity": null, "raman_active": true, "kinetic_energy": "Cs 100%"}, {"frequency_cm-1": 70, "symmetry": "A2u (∥ c)", "relative_intensity": 26, "raman_active": false, "kinetic_energy": "Cs 59%, Pt 26%, Se 16%"}, {"frequency_cm-1": 70, "symmetry": "A1g", "relative_intensity": null, "raman_active": true, "kinetic_energy": "Cs 99%"}, {"frequency_cm-1": 74, "symmetry": "Eu (⊥ c)", "relative_intensity": 9, "raman_active": false, "kinetic_energy": "Pt 64%, Se 25%"}, {"frequency_cm-1": 91, "symmetry": "Eu (⊥ c)", "relative_intensity": 8, "raman_active": false, "kinetic_energy": "Pt 86%"}, {"frequency_cm-1": 96, "symmetry": "A2u (∥ c)", "relative_intensity": 17, "raman_active": false, "kinetic_energy": "Pt 59%, Cs 23%, Se 18%"}, {"frequency_cm-1": 98, "symmetry": "A1u", "relative_intensity": null, "raman_active": false, "kinetic_energy": "Pt 63%, Se 37%"}, {"frequency_cm-1": 122, "symmetry": "A2u (∥ c)", "relative_intensity": 4, "raman_active": false, "kinetic_energy": "Pt 90%"}, {"frequency_cm-1": 157, "symmetry": "Eu (⊥ c)", "relative_intensity": 0, "raman_active": false, "kinetic_energy": "Pt 54%, Se 46%"}, {"frequency_cm-1": 168, "symmetry": "Eg", "relative_intensity": null, "raman_active": true, "kinetic_energy": "Se 100%"}, {"frequency_cm-1": 182, "symmetry": "Eg", "relative_intensity": null, "raman_active": true, "kinetic_energy": "Se 100%", "motion": "stretches Pt–Se"}, {"frequency_cm-1": 183, "symmetry": "A2g", "relative_intensity": null, "raman_active": false, "kinetic_energy": "Se 100%", "motion": "stretches Pt–Se"}, {"frequency_cm-1": 200, "symmetry": "A1g", "relative_intensity": null, "raman_active": true, "kinetic_energy": "Se 100%"}, {"frequency_cm-1": 201, "symmetry": "Eu (⊥ c)", "relative_intensity": 6, "raman_active": false, "kinetic_energy": "Se 50%, Pt 50%", "motion": "stretches Pt–Se"}, {"frequency_cm-1": 210, "symmetry": "A1g", "relative_intensity": null, "raman_active": true, "kinetic_energy": "Se 100%", "motion": "stretches Pt–Se"}, {"frequency_cm-1": 213, "symmetry": "Eg", "relative_intensity": null, "raman_active": true, "kinetic_energy": "Se 100%", "motion": "stretches Pt–Se"}, {"frequency_cm-1": 218, "symmetry": "A2u (∥ c)", "relative_intensity": 5, "raman_active": false, "kinetic_energy": "Se 58%, Pt 42%", "motion": "stretches Pt–Se"}, {"frequency_cm-1": 222, "symmetry": "A1u", "relative_intensity": null, "raman_active": false, "kinetic_energy": "Se 63%, Pt 37%", "motion": "stretches Pt–Se"}, {"frequency_cm-1": 223, "symmetry": "A2u (∥ c)", "relative_intensity": 2, "raman_active": false, "kinetic_energy": "Se 67%, Pt 33%", "motion": "stretches Pt–Se"}, {"frequency_cm-1": 225, "symmetry": "Eu (⊥ c)", "relative_intensity": 91, "raman_active": false, "kinetic_energy": "Se 62%, Pt 38%", "motion": "stretches Pt–Se"}, {"frequency_cm-1": 228, "symmetry": "Eu (⊥ c)", "relative_intensity": 100, "raman_active": false, "kinetic_energy": "Se 62%, Pt 38%", "motion": "stretches Pt–Se"}]}, "structure": {"cell": {"a": 7.399, "c": 21.166}, "sites": [["Cs", "6c", 0, 0, 0.1995], ["Pt", "3a", 0, 0, 0], ["Pt", "9e", 0.5, 0, 0], ["Se", "18h", 0.1624, 0.8376, 0.6075]], "relaxed_in": "r²SCAN+rVV10", "starting_structure": "a calculated one from the Materials Project"}, "ground_state": {"method": "r²SCAN+rVV10", "program": "dft", "energy_above_hull_meV_per_atom": 0, "magnetic_order": "none"}, "notes_on_the_results": {"notes": ["The second strongest line, at 225 cm⁻¹, is 91% as strong as the strongest, so a small error could make them change places.", "The Born charges, as means over directions and each element's atoms, are 1.38 for Cs, 0.60 for Pt and −0.86 for Se. A line's dipole needn't follow from the mean Born charges, since their principal values run from 1.13 to 1.90 for Cs, from −1.09 to 2.65 for Pt and from −1.33 to −0.42 for Se."]}, "run_times": {"this_property": ["r²SCAN+rVV10 finite-difference Γ-point phonons with their ground state (12 atoms, 108 k-points): 1.7 min on 16 vCPUs (AMD EPYC).", "r²SCAN DFPT permittivity and Born charges with their ground state (12 atoms, 108 k-points, further k-points of its own for the field's response): 61 s on 16 vCPUs (AMD EPYC).", "Together these used 43 vCPU-minutes."]}}